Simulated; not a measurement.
{"subject": "Segregation of Cu in place of Co to the coincidence interface of Si-terminated CoSi2(111) with Ru(0001)", "series": ["Guests in place of Co at the coincidence interface of Si-terminated CoSi2(111) with Ru(0001), in which the guest changes", "Cu in place of Co at the interfaces of CoSi2 (fluorite), in which the other material or the faces that meet changes"], "method": "Plane-wave PAW r²SCAN, at a cutoff of 510 eV, with no spin–orbit coupling, zero-point energy or entropy. The periodic cell has 157 sites and one guest for every 0.86 nm² of the interface, 9.9 Å from its images. Its size is fixed, and its second interface, whose atoms are held, is 15.3 Å away across the CoSi2. The learned potential PET-MAD proposed forms at the interface from 30 starts. r²SCAN relaxed 3 of those forms, mostly the likeliest to be lowest. The perfect crystal, in a cell of 96 sites, was searched likewise. Throughout, the perfect crystal included, the guest replaces one Co atom. It may prefer another sort of site, which isn't compared here. A guest beside a vacancy wasn't tried, and a large one may lie lower there. Nor was it tried on the sites of the Ru or inside that, where it may lie lower. Relaxations ran to 0.015 eV/Å, looser than the program's default, on 4 k-points with a Gaussian smearing of 0.25 eV. Each energy is a single point on 27 k-points, at a smearing of 0.15 eV, with a search for lower electronic states, extrapolated to no smearing. In those the program solves a few k-points and interpolates to the rest, which isn't its default, and the search's trials take a coarser mesh. The other cells' meshes are about as dense. The other methods are such single points on r²SCAN's lowest structures, scaled to their own volume of CoSi2: PBEsol (390 eV, lengths × 0.9993) and RPBE (390 eV, lengths × 1.0144). Neighbours are an element's atoms up to 1.25 times as far as its nearest. A segregation energy is a form's energy less that of the guest's lowest form in the perfect crystal, so a negative one means that the interface binds it. Whether the guest would dissolve or precipitate isn't tested.", "known_errors": "In our tests on 6 cases at interfaces, twice the area moved the lowest segregation energy by 0.04 eV on average (8% of the mean size, and at most 0.11 eV), and the change in the work of separation by 0.07 eV on average (8% of the mean size, and at most 0.18 eV). Harder searches on other potentials found a form over 0.05 eV lower, in the bulk or at the interface, in none of 20 random cases, and on the faces in 4 of 20. None of those tests had a compound wire or SiO2. ", "lab_check": "Too few measurements could be compared to pass or fail our segregation energies at interfaces. Against the only one, a loosely measured enthalpy at Al's interface with Al₂O₃, r²SCAN bound the guest too weakly, by 57% of the measured size.", "clean_interface": {"method": "r²SCAN", "surface_cells_of_wire_and_partner": [7, 13], "angle_between_their_shortest_lattice_vectors_deg": 5.2, "wire_strain_percent": 0, "partner_principal_strains_percent": [2.0, 2.0], "wire_thickness_A": 15.3, "partner_thickness_A": 8.5, "wire_atoms_in_a_full_layer": 21, "wire_atoms_added_at_the_interface": 0, "wires_outer_layers": [{"atoms": 21, "spacing_from_the_partners_first_layer_A": 2.6}], "pairs_across_the_interface": {"Co-Ru": {"shortest_A": 2.7, "within_3.26_A": {"pairs_per_nm2": 17.5, "mean_A": 2.77}}, "Si-Ru": {"shortest_A": 2.28, "within_3.08_A": {"pairs_per_nm2": 29.2, "mean_A": 2.61}}}, "a_layer_of_the_wire": "It has 3 planes, over which its values are means. The outermost plane is 1.89 Å from the partner's first layer.", "work_of_separation_J_m2": 3.85, "work_of_parting_one_layer_within_the_wire_J_m2": 3.13, "found_by": "learned potentials' searches over translations and the number of the wire's formula units, with the lowest forms relaxed in r²SCAN. The orientation and termination were chosen, and the interface was kept sharp."}, "in_the_perfect_crystal": [{"form": "in place of Co", "r²SCAN": {"site_without_the_guest": {"neighbours": "8 Si at a mean 2.30 Å", "Voronoi_volume_A3": 10.6}, "guest_to_neighbours_A": {"Si": [2.37, 2.37, 2.37, 2.37, 2.37, 2.37, 2.38, 2.38]}, "guest_Voronoi_volume_A3": 11.6, "largest_move_of_the_host_A": 0.08, "guest_Bader_charge_e": -0.86}}], "at_the_interface": [{"form": "in place of Co, 1.3 Å from the plane (the roomiest site)", "such_places_per_nm2": 1.17, "r²SCAN": {"site_without_the_guest": {"neighbours": "7 Si at a mean 2.44 Å and 3 Ru at a mean 2.82 Å", "Voronoi_volume_A3": 12.8}, "guest_to_neighbours_A": {"Si": [2.53, 2.53, 2.53, 2.55, 2.55, 2.55, 2.71], "Ru": [2.76, 2.76, 2.76]}, "guest_Voronoi_volume_A3": 14.2, "largest_move_of_the_host_A": 0.15, "guest_Bader_charge_e": -0.15, "segregation_energy_eV": -0.23}}, {"form": "in place of Co, 1.8 Å from the plane (the tightest site)", "such_places_per_nm2": 3.5, "r²SCAN": {"site_without_the_guest": {"neighbours": "7 Si at a mean 2.26 Å and 1 Ru at a mean 2.73 Å", "Voronoi_volume_A3": 10.6}, "guest_to_neighbours_A": {"Si": [2.27, 2.3, 2.34, 2.35, 2.35, 2.36, 2.41], "Ru": [2.68]}, "guest_Voronoi_volume_A3": 11.7, "largest_move_of_the_host_A": 0.12, "guest_Bader_charge_e": -0.8, "segregation_energy_eV": 0.08}}, {"form": "in place of Co, 1.4 Å from the plane", "such_places_per_nm2": 3.5, "r²SCAN": {"site_without_the_guest": {"neighbours": "7 Si at a mean 2.35 Å and 3 Ru at a mean 2.77 Å", "Voronoi_volume_A3": 11.2}, "guest_to_neighbours_A": {"Si": [2.31, 2.39, 2.4, 2.43, 2.43, 2.54, 2.61], "Ru": [2.69, 2.77, 2.83]}, "guest_Voronoi_volume_A3": 12.2, "largest_move_of_the_host_A": 0.16, "guest_Bader_charge_e": -0.5, "segregation_energy_eV": 0.18}}], "lowest_form": {"segregation_energy_eV": {"r²SCAN": -0.23, "PBEsol": -0.27, "RPBE": -0.33}, "agreement": "The methods agree on the sign. In r²SCAN, PBEsol and RPBE the interface binds the guest. They span 0.10 eV, or 30% of the largest."}, "cohesion": {"method": "The cell is parted between its two materials by 13 Å of vacuum, with a dipole correction, and relaxed. The change in the work of separation is the guest's energy on the faces less that in its lowest form at the interface (Rice and Wang's measure), so a positive one strengthens it and a negative one embrittles it. This is ideal brittle parting, with no plasticity, and it matters only as far as the guest gathers there. r²SCAN relaxed 3 of the potential's forms on the faces. The two materials stay joined at the cell's second interface.", "lab_check": "This sort missed its lab check, of the sign of a guest's effect on adhesion. With the guest in the lowest form that counted on either face, r²SCAN (in some cases r²SCAN+rVV10) had the right sign in 12 of 13 cases where it lowers a measured adhesion, and in 6 of 11 where it raises one (3 of 11 before we found values on oxides' faces unsound, and stopped counting them). With the guest kept on the wire's face those were 9 of 13 and 9 of 11. Most of the measurements are loose, and a bare face can be far more reactive than a real one.", "with_the_guest_on_the_face_of_the_wire": {"form": "in place of Co, 0.5 Å beneath the outermost plane of the face of CoSi2, though open to the vacuum", "r²SCAN": {"site_without_the_guest": {"neighbours": "7 Si at a mean 2.29 Å"}, "guest_to_neighbours_A": {"Si": [2.36, 2.36, 2.36, 2.4, 2.4, 2.4, 2.5]}, "largest_move_of_the_host_A": 0.16, "guest_Bader_charge_e": -0.57, "change_in_work_function_eV": -0.03, "segregation_energy_eV": -0.59}, "change_in_work_of_separation_eV_per_guest": {"r²SCAN": -0.35, "PBEsol": -0.3, "RPBE": -0.24}, "at_this_coverage": {"r²SCAN": {"J_m2": -0.07, "percent_of_the_clean_work": -1.7}}, "agreement": "The methods agree on the sign. In r²SCAN, PBEsol and RPBE it lowers the work of separation of the interface. They span 0.11 eV, or 31% of the largest."}, "with_the_guest_on_the_face_of_the_other_material": {"form": "1.9 Å beyond the outermost plane of the face of Ru, with one Co site left empty on the other face", "r²SCAN": {"site_without_the_guest": {"neighbours": "7 Si at a mean 2.29 Å"}, "guest_to_neighbours_A": {"Ru": [2.49, 2.49, 2.49]}, "largest_move_of_the_host_A": 0.14, "guest_Bader_charge_e": 0.03, "change_in_work_function_eV": -0.26, "segregation_energy_eV": 0.94}, "change_in_work_of_separation_eV_per_guest": {"r²SCAN": 1.17, "PBEsol": 1.23, "RPBE": 0.96}, "at_this_coverage": {"r²SCAN": {"J_m2": 0.22, "percent_of_the_clean_work": 5.7}}, "agreement": "The methods agree on the sign. In r²SCAN, PBEsol and RPBE it raises the work of this parting, which isn't the easiest. They span 0.27 eV, or 22% of the largest."}, "notes_on_the_results": {"doubts": ["The clean CoSi2 parts more easily within itself, so this isn't where the joint would break, and its own atoms may also gain by staying on the other face."]}}, "structure": {"about": "The lowest form at the interface, relaxed in r²SCAN, in Å, from the guest outwards. The interface is normal to z.", "cell": [[9.396, 3.255, 0.0], [-7.517, 6.51, 0.0], [5.638, -1.085, 23.791]], "atoms": "Cu 0.00 0.00 0.00; Si -0.07 2.51 0.29; Si 2.21 -1.20 0.29; Si -2.14 -1.32 0.30; Si 0.00 -2.22 -1.26; Si -1.92 1.11 -1.27; Si 1.92 1.11 -1.27; Si 0.00 0.00 -2.71; Ru -0.17 1.49 2.32; Ru 1.38 -0.60 2.32; Ru -1.21 -0.89 2.32; Co -3.76 0.10 -0.27; Co 1.97 3.21 -0.27; Co 1.79 -3.31 -0.27; Ru -2.91 1.25 2.19; Ru 0.37 -3.15 2.19; Ru 2.54 1.89 2.19; Co 3.79 -0.05 -0.67; Co -1.86 3.31 -0.68; Co -1.94 -3.26 -0.67; Co -1.86 1.04 -3.52; Co 0.03 -2.14 -3.52; Co 1.83 1.10 -3.52; Si -3.65 2.36 0.24; Si 3.87 1.98 0.24; Si -0.22 -4.34 0.24; Si -3.79 -2.14 -1.39; Si 0.04 4.35 -1.39; Si 3.75 -2.21 -1.39; Ru 4.13 -0.38 2.02; Ru -1.51 0.67 4.32; Ru 1.34 0.97 4.32; Ru 0.18 -1.65 4.32; Si -3.77 0.02 -2.72; Si 1.90 3.25 -2.72; Si 1.87 -3.27 -2.72; Ru 1.03 4.03 2.15; Ru -4.01 -1.13 2.15; Ru 2.98 -2.91 2.15; Si -1.88 3.26 -2.91; Si -1.88 -3.26 -2.91; Si 3.76 0.00 -2.91; Si 1.87 -1.06 -4.37; Si -1.85 -1.09 -4.37; Si -0.01 2.15 -4.37; Ru -0.32 3.22 4.22; Ru -2.63 -1.90 4.22; Ru 2.96 -1.33 4.22; Co -3.76 -2.12 -3.62; Co 0.04 4.31 -3.62; Co 3.72 -2.19 -3.62; Si 5.64 -1.09 0.21; Si -5.64 1.09 -1.23; Ru -5.64 1.09 1.54; Ru -3.04 2.92 4.20; Ru 4.05 1.17 4.20; Ru -1.01 -4.10 4.20; Ru -4.25 0.42 4.24; Ru 2.49 3.47 4.24; Ru 1.76 -3.89 4.24; Si -3.75 2.13 -4.33; Si -1.88 1.08 -5.85; Si 1.87 1.09 -5.85; Si 0.01 -2.17 -5.85; Ru -1.33 -0.97 6.25; Ru 1.51 -0.67 6.25; Ru -0.17 1.64 6.25; Ru 5.79 -2.75 2.02; Co -5.64 1.09 -3.49; Co 1.87 -1.08 -6.66; Co -1.87 -1.08 -6.66; Co 0.00 2.16 -6.66; Ru 5.64 -1.09 4.15; Ru 2.63 1.89 6.34; Ru -2.96 1.33 6.34; Ru 0.33 -3.23 6.34; Si 5.64 -1.08 -4.36; Si -5.67 -1.07 -4.33; Ru 7.00 -0.13 2.03; Si 0.01 4.33 -5.90; Si -3.75 -2.16 -5.90; Si 3.75 -2.17 -5.90; Si 0.00 0.00 -7.44; Ru 4.25 -0.42 6.32; Ru 3.05 -2.92 6.36; Co -3.77 2.16 -6.61; Si -5.64 1.08 -5.83; Si -1.87 -3.26 -7.37; Si -1.88 3.25 -7.37; Si 3.76 0.01 -7.37; Si -3.76 0.00 -7.42; Ru -1.37 0.60 8.25; Ru 1.21 0.88 8.25; Ru 0.16 -1.49 8.25; Ru 5.34 2.08 6.36; Ru -5.64 1.08 6.41; Co -5.64 -1.07 -6.61; Co 5.64 -1.09 -6.63; Si -7.48 2.19 -4.33; Ru -0.37 3.14 8.36; Ru -2.53 -1.90 8.36; Ru 2.91 -1.25 8.36; Ru 5.76 -2.62 6.32; Si 0.04 2.15 -8.95; Si 1.85 -1.11 -8.95; Si -1.88 -1.05 -8.95; Ru 6.91 -0.22 6.32; Ru 4.00 1.13 8.40; Ru -4.12 0.38 8.52; Ru 2.40 3.38 8.52; Ru 1.73 -3.77 8.52; Co 0.00 0.00 -9.77; Si -5.64 3.25 -7.42; Si -3.79 2.17 -8.91; Ru 4.54 -3.62 8.40; Co -7.50 2.17 -6.62; Co -1.84 -3.23 -9.65; Co -1.88 3.21 -9.65; Co 3.72 0.02 -9.65; Co -3.77 0.04 -9.75; Si -7.51 0.00 -7.42; Si -5.62 -1.06 -8.91; Si 5.64 -1.09 -8.91; Si -2.09 1.16 10.34; Si 2.05 1.23 10.34; Si 0.04 -2.39 10.34; Co 0.00 0.00 10.64; Ru 5.64 -1.09 8.98; Si -1.88 1.06 -10.55; Si 1.86 1.10 -10.55; Si 0.02 -2.16 -10.55; Ru 8.52 -2.41 6.36; Si 3.65 -2.35 10.31; Si -3.76 -2.17 -10.36; Co 3.78 -0.10 10.80; Co -5.67 3.22 -9.75; Si 5.54 1.27 10.31; Si -5.64 1.08 10.32; Co -3.79 0.05 11.20; Co 1.94 3.25 11.20; Co 1.85 -3.31 11.20; Si -7.50 2.14 -8.91; Si -3.76 4.34 -10.36; Ru 8.38 -0.77 8.40; Si 0.00 2.14 11.76; Si -1.85 -1.07 11.76; Si 1.86 -1.07 11.76; Si -5.64 1.08 -10.60; Co -7.47 -0.01 -9.75; Si -1.85 3.21 -11.89; Si -1.86 -3.21 -11.89; Si 3.71 -0.01 -11.89; Co 5.71 -3.19 10.80; Si 7.73 -2.18 10.31; Si 5.64 -1.09 11.77; Co 7.42 0.03 10.80; Si -9.39 1.09 -10.36"}, "run_times": ["relaxations with the learned potential PET-MAD, which propose the guest's sites, 3 runs (96 to 157 atoms): 48 to 233 s each on 16 vCPUs (AMD EPYC).", "r²SCAN relaxation, 7 runs (96 to 157 atoms): 69 to 1,167 s each on 8 vCPUs (AMD EPYC, Intel Xeon).", "r²SCAN single point, with a search for lower electronic states, in the DFT code, 2 runs (96 atoms): 477 to 494 s each on 8 vCPUs (AMD EPYC).", "PBEsol stresses of the perfect crystal, for its lattice, in the DFT code (3 atoms): 6 s on 16 vCPUs (AMD EPYC).", "PBEsol single point, with a search for lower electronic states, in the DFT code, 2 runs (96 atoms): 176 to 219 s each on 8 vCPUs (AMD EPYC).", "RPBE stresses of the perfect crystal, for its lattice, in the DFT code (3 atoms): 6 s on 16 vCPUs (AMD EPYC).", "RPBE single point, with a search for lower electronic states, in the DFT code, 2 runs (96 atoms): 163 to 227 s each on 8 vCPUs (AMD EPYC).", "r²SCAN single point, with a search for lower electronic states, in the DFT code, 6 runs (157 atoms): 1,018 to 1,864 s each on 16 vCPUs (AMD EPYC, Intel Xeon).", "PBEsol single point, with a search for lower electronic states, in the DFT code, 3 runs (157 atoms): 27 to 40 s each on one H100.", "PBEsol single point, with a search for lower electronic states, in the DFT code (157 atoms): 26 s on one H200.", "RPBE single point, with a search for lower electronic states, in the DFT code, 3 runs (157 atoms): 31 to 46 s each on one H100.", "RPBE single point, with a search for lower electronic states, in the DFT code (157 atoms): 28 s on one H200.", "r²SCAN relaxation (157 atoms): 15 s on one H200.", "r²SCAN relaxation, 4 runs (157 atoms): 14 to 22 s each on one H100.", "r²SCAN single point, with a search for lower electronic states, in the DFT code (157 atoms): 74 s on one H100.", "PBEsol single point, with a search for lower electronic states, in the DFT code (157 atoms): 888 s on 16 vCPUs (Intel Xeon).", "RPBE single point, with a search for lower electronic states, in the DFT code (157 atoms): 1,054 s on 16 vCPUs (Intel Xeon)."]}